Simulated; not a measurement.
{"formula": "NaLu(CO3)2", "space_group": "C2/c", "property": "refractive index and optical absorption", "method": {"name": "r²SCAN by independent particles, moved to HSE06's gap, without excitons, local fields, phonons or spin–orbit coupling", "program": "dft", "known_error": "In our tests on 54 crystals with direct gaps over 1.2 eV, it missed the refractive index measured below the gap by 3% on average, while Abbe numbers were about a quarter too high, and absorption near the edge was often only half the measured."}, "notes": ["Local fields, which are strong in a molecule or a molecular ion, would lower the index most along its bonds, and can halve the birefringence, though they hardly changed a carbonate's.", "r²SCAN puts lutetium's filled 4f level too high, so it may form the valence top here or mix into it, where a real crystal's doesn't.", "The onsets share the error of HSE06's gap. In our tests on 19 crystals other than halides to which it gave over 6 eV, HSE06 missed the measured gap, mostly an edge of absorption, by 0.65 eV on average, and was usually too narrow.", "Coordinates of k are in the reciprocal axes of the conventional cell.", "The remaining notes are on the crystal's structure and ground state.", "The gap in r²SCAN is typically 20 to 30% too narrow, by our tests."], "caution": "The crystal's structure or ground state is in some doubt; see the notes after the results.", "values": {"refractive_index_at_long_wavelengths": 1.63, "electronic_permittivity": 2.67, "refractive_index_at_589_nm": 1.65, "refractive_index_at_589_nm_by_polarisation": {"at 27° from c": 1.52, "along b": 1.7, "at 44° from a": 1.71}, "birefringence_at_long_wavelengths": 0.178, "birefringence_at_589_nm": 0.187, "abbe_number": 61, "onset_of_direct_absorption_at_1_per_μm_eV": 6.98, "onset_above_band_gap_eV": 0.3, "onset_of_direct_absorption_at_10_per_μm_eV": 7.47, "direct_absorption_at_589_nm_per_μm": 0, "efficiency_of_an_ideal_solar_cell_0.5_μm_thick_by_direct_absorption_percent": 0.0}, "structure": {"cell": {"a": 8.147, "b": 9.764, "c": 6.345, "beta": 106.91}, "sites": [["Na", "4e", 0, 0.1244, 0.25], ["Lu", "4e", 0, 0.677, 0.25], ["C", "8f", 0.2305, 0.4035, 0.239], ["O", "8f", 0.1216, 0.3239, 0.1088], ["O", "8f", 0.1287, 0.1464, 0.6366], ["O", "8f", 0.203, 0.4677, 0.7447]], "relaxed_in": "r²SCAN", "starting_structure": "a guess, made by putting other elements into another crystal's structure, and relaxing or resizing it with learned potentials"}, "ground_state": {"method": "r²SCAN", "program": "dft", "energy_above_hull_meV_per_atom": 0, "magnetic_order": "none"}, "notes_on_the_results": {"notes": ["Every transition is moved up by 1.33 eV, which makes the least direct gap 6.75 eV, as in HSE06. The band gap in HSE06 is 6.68 eV, and without phonons nothing is absorbed between the two.", "The transition across r²SCAN's least direct gap, at a point near k = (0.52, 0, −0.57), is weak: its Kane energy 2|p|²/m is 0.01 eV, as a mean over polarisations. The first transition at that point whose mean Kane energy is 1 eV or more lies 0.95 eV higher.", "Some polarisation reaches 1 per μm at 6.92 eV, and at 7.28 eV all of them do, a spread of 0.36 eV. The first polarisation lies along b and the last at 20° from c, 90° apart.", "Up to 14 eV, the mean ε₂, smoothed by 0.1 eV, has a peak of 3.7 at 8.9 eV.", "The remaining notes are on the crystal's structure and ground state.", "Learned potentials relaxed some other structures of this formula and put them higher, and DFT didn't calculate them, so one may still be lower."]}, "run_times": {"this_property": ["HSE06 single point with band energies (20 atoms, 3×3×3 k-mesh, bands at 8 k-points): 18 s on 16 vCPUs (AMD EPYC).", "r²SCAN single point with independent-particle optics (20 atoms, 80 k-points, 143 bands, k·p interpolation between the k-points): 66 s on 4 vCPUs (AMD EPYC).", "r²SCAN single point with independent-particle optics (20 atoms, 80 k-points, 1 k-point for the optics, 46 empty bands): 22 s on 4 vCPUs (Intel Xeon).", "Together these used 11 vCPU-minutes."]}}